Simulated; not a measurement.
{"formula": "RbCdCl3", "space_group": "Pnma", "property": "point defect", "of": {"defect": "interstitial Cl"}, "method": {"name": "r²SCAN+rVV10 supercell at one k-point, searched from several starting structures in PBEsol, corrected for its size, and set against HSE06's band edges", "program": "VASP 6.6.1, with our DFT code for the band edges and the permittivity, and pydefect 0.10.1 for the correction"}, "notes": ["Charges from +1 to −1 were calculated, in a supercell of 60 atoms whose images lie 9.7 Å apart. There, at one mean-value k-point, away from Γ, VASP relaxed nine defect structures with PBEsol, and then, with r²SCAN+rVV10, the best at each charge that the defect held. A relaxation stops, often at its first step in the second functional, once it is predicted to gain under 4 meV more in the first or 8 meV in the second, and that gain is counted. One that runs out of steps may have up to 50 meV left. The size correction (after Kumagai and Oba) uses a static permittivity of 5.5 to 7.6 by axis.", "The remaining notes are on the crystal's structure and ground state.", "The gap of a halide in r²SCAN+rVV10 is typically 25 to 35% too narrow, by our tests."], "caution": "Some of these results are doubtful; see the notes after them.", "values": {"host_band_gap_eV": 5.12, "stable_charges": [1, 0, -1], "transition_levels": [{"charges": "+1/0", "above_valence_band_eV": 1.85, "below_conduction_band_eV": 3.26}, {"charges": "0/-1", "above_valence_band_eV": 2.17, "below_conduction_band_eV": 2.95}], "formation_energy_with_fermi_level_at_valence_band_top_eV": {"+1": 0.67, "0": 2.52, "-1": 4.69}, "formation_energy_with_fermi_level_in_mid_gap_eV": 2.13, "growth_for_these_energies": {"favours_the_defect": "most", "chemical_potentials_from_elements_at_0_K_eV": {"Cl": -1.2}, "in_equilibrium_with": ["Cl₂ gas at 1000 K and 1 bar"]}, "opposite_growth": {"chemical_potentials_from_elements_at_0_K_eV": {"Cl": -2.26}, "in_equilibrium_with": ["elemental Cd", "solid Rb₄CdCl₆ from the Materials Project"], "adds_to_formation_energy_eV": 1.06}, "unpaired_electrons": {"+1": 0, "0": 1, "-1": 0}, "capture_of_a_carrier": {"charge_before": 0, "captures": "electron", "zero_phonon_line_eV": 2.95, "relaxation_energy_eV": 1.22, "mean_phonon_energy_meV": 26, "huang_rhys_factor": 46.2, "classical_barrier_to_nonradiative_capture_eV": 0.62, "emission_peak_if_radiative_eV": 1.73, "emission_width_at_300_K_eV": 0.62}}, "structure": {"cell": {"a": 8.882, "b": 4.017, "c": 14.893}, "sites": [["Rb", "4c", 0.0745, 0.25, 0.1736], ["Cd", "4c", 0.334, 0.25, 0.9434], ["Cl", "4c", 0.2125, 0.25, 0.7909], ["Cl", "4c", 0.331, 0.25, 0.5043], ["Cl", "4c", 0.4737, 0.25, 0.1012]], "relaxed_in": "r²SCAN+rVV10", "starting_structure": "a measured one from the Crystallography Open Database"}, "ground_state": {"method": "r²SCAN+rVV10", "program": "our DFT code", "energy_above_hull_meV_per_atom": 0, "magnetic_order": "none"}, "notes_on_the_results": {"notes": ["Aligned by the mean electrostatic potential, HSE06's valence-band top lies 0.54 eV below r²SCAN+rVV10's, and its conduction-band bottom 0.26 eV above r²SCAN+rVV10's, whose gap is 4.31 eV with the supercell's settings. Unless it is said below, a deep level stays put while those edges move, so its depth changes by that edge's shift.", "At a charge of −1, it has 1 Cd at 2.41 Å and 2 Rb at 3.16 Å, and 3 Cl atoms have moved 0.6 to 0.8 Å away from it. At a charge of 0, with one unpaired electron and 94% of the atoms' spin on three Cl, it has 1 Cd at 2.51 Å, 2 Cl at 2.69 Å and 2 Rb at 3.54 Å. At a charge of +1, it has 2 Cl at 2.18 to 2.35 Å.", "From its element at 0 K, whatever else that would form, it costs 1.20 eV less.", "At a charge of 0 the defect can capture an electron from the conduction-band bottom, which frees 2.95 eV. The atoms then move, by 5.9 amu^½ Å in mass-weighted distance, and give 1.22 eV to phonons, so the emission peaks at 1.73 eV. Of that relaxation, 0.29 eV is the correction for the cell's size, mostly for the ions' polarisation beyond it. The motion and its forces are only those within the cell. By the forces that set off that motion, the phonons' mean energy is 26 meV, and so the Huang–Rhys factor is 46. That makes the band 0.42 eV wide at half its height in the cold, and 0.62 eV at 300 K. The two states' parabolas cross 0.62 eV up, which is the classical barrier to capture without light. Any error in HSE06's gap passes into these energies. Stiff modes rule the phonons' mean energy, so the Huang–Rhys factor is a lower bound. The electron is taken from its band's edge, though by this method it first traps itself in this crystal, by 0.42 eV, which would lower the zero-phonon line by as much. In our tests in GaN, this method's emission peaks were 0.15 to 0.9 eV too low.", "Cl₂ is taken as no richer than at 1000 K and 1 bar, and all else is at 0 K. With the Fermi level less than 0.43 eV below the conduction-band bottom its energy is below zero, so it would form until it had pushed the Fermi level back.", "Each charge's spin was chosen at a k-point that splits degenerate levels, and in PBEsol unless another came close there, so a higher one may be the true one. Only its likeliest places were calculated, so a lower one may have been missed. Only the nearest neighbours are listed, so longer bonds may be left out. HSE06 often makes so wide a gap too narrow, by a few tenths of an eV or, in the widest, by over 2 eV, so levels may lie further from one edge or both than is given, and one just inside the true gap may be missed. The edges' error also passes into the formation energies of charged states, and of those with a shallow or localised carrier.", "The remaining notes are on the crystal's structure and ground state.", "Learned potentials relaxed some other structures of this formula and put them higher, and DFT didn't calculate them, so one may still be lower."], "on_the_method": {"known_error": "This sort of defect wasn't checked systematically, but donors' levels deeper than 0.1 eV were 0.4 eV from measured ones on average, and anion vacancies' 0.6 eV; formation energies were 0.5 eV off for Schottky and Frenkel pairs, nearly all in halides, and a like calculation of neutral oxygen vacancies was 0.8 eV off."}}, "run_times": {"this_property": ["Our DFT code, r²SCAN single point, 2 runs (20 atoms): 18 s (20 k-points) and 30 s (84 k-points) on 4 vCPUs (AMD EPYC).", "Our DFT code, r²SCAN single point with band energies, 2 runs (20 atoms, 20 k-points): 10 s (bands at 22 k-points) and 18 s (bands at 61 k-points) on 16 vCPUs (AMD EPYC).", "Our DFT code, HSE06 single point with band energies (20 atoms, 18 k-points, bands at 2 k-points): 2.5 min on 16 vCPUs (AMD EPYC).", "Our DFT code, r²SCAN single point with band energies (20 atoms, 32 k-points, bands at 4 k-points): 23 s on 4 vCPUs (AMD EPYC).", "Our DFT code, r²SCAN DFPT Γ-point phonons, permittivity and Born charges with their ground state (20 atoms, 20 k-points, further k-points of its own for the field's response): 61 s on 16 vCPUs (AMD EPYC).", "pydefect, finite-size charge corrections, 11 runs: 2 to 3 s each on 4 vCPUs, summing to 27 s.", "Its runs, timed or not, include those on the perfect crystal, and any on an element, but not those behind its hull of competing phases."]}}